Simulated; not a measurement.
{"reaction": "[In(H₂O)₆]³⁺ + C₂H₃N₄⁻ ⇌ [In(C₂H₄N₄)(OH)(H₂O)₄]²⁺ + H₂O", "what": "Binding of C₂H₃N₄⁻, to give In(III) with 1 × 3-amino-1,2,4-triazole, at a net charge of +2", "ligand": {"name": "3-amino-1,2,4-triazole", "as_a_neutral_molecule": "C₂H₄N₄", "SMILES_without_its_movable_protons,_and_with_its_donors_numbered": "c1[n:3]c(N)[n-:1][n:2]1"}, "about": "An equilibrium in water at 25 °C and infinite dilution, of the sort that decides what wet etches, cleans and polishes dissolve and keep in solution. A complex here has one central atom, and is given in its lowest form found, with whatever number of bound waters that has. Ions and ligands are crossed to fill series, so many of these species would really precipitate, polymerise or react further, or form too slowly to be seen, and none of that is considered.", "series": ["Binding of C₂H₃N₄⁻, to give M(III) with 1 × 3-amino-1,2,4-triazole, at a net charge of +2", "Binding of L, with a charge of −1, to give In(III) with 1 × L, at a net charge of +2", "Binding of C₂H₃N₄⁻, to give In(III) with n × 3-amino-1,2,4-triazole, at a net charge of +3 − n"], "method": {"solvent": "There are two models of the water, both inside a continuum. The fuller one gives each solute 12 explicit outer waters, beyond any that are bound to its centre. The other has no outer waters. The continuum has no hydrogen bonds, and hydrates small or highly charged ions too weakly, so without outer waters a reaction that neutralises charge is often too favourable by many powers of ten.", "structures": "The learned potential OrbMol-v2, with a cheap continuum and corrections from DFT, searched the number of bound waters, the donors, the protons' places, the shape and the conformation. The lowest forms were then relaxed in B3LYP-D4 by PySCF, in C-PCM water with SMD's radii, with def2-SVP on H to F, def2-TZVP on heavier atoms (less the main groups' f functions), and diffuse functions on N, chalcogens and halogens. They were ranked by their free energy in ωB97M-V, the main method, less 8 kJ/mol for each bound water, which is our estimate of its gain from outer waters. The lowest was given outer waters, as were any close second and any likely form with one or two more bound waters, which may last only among outer ones. The lowest of those was then taken, by that method and the potential's vibrations, or by DFT's own where those were in doubt. It's used in every method. The model with no outer waters uses the form from which that cluster was begun, which needn't be its own lowest. Except under its clusters, a species is described below as it is with no outer waters.", "outer_waters": "The learned potential searched about 250 arrangements of the outer waters on that form, and B3LYP-D4 relaxed the whole of the likeliest cluster in which the solute keeps its protons and ligands. Its vibrations are from one-sided differences of DFT's forces, less the potential's estimate of their anharmonic error. A solute X has the chemical potential of X(H₂O)₁₂, less that of (H₂O)₁₂ at a twelfth of the liquid's concentration. One minimum so stands for the liquid's many arrangements. Bound waters may come off as it relaxes, which leaves more than 12 outer ones, and those further ones are subtracted at water's own chemical potential. The solute's conformation isn't searched again among the waters, so it may keep an inner hydrogen bond that they would really open. A free ligand, or an ion with only water's ligands, usually has the mean of two or three independent searches. Any CCSD(T) value with outer waters is ωB97M-V's, plus what CCSD(T) changes in the reaction without them, in which each proton is for this counted as H₃O⁺ less H₂O. There is none if a species has another form among the waters.", "free_energies": "All methods share the terms for nuclear motion: a rigid rotor with B3LYP-D4's unscaled harmonic vibrations, from differences of its forces, with Grimme's free-rotor entropy for modes under about 100 cm⁻¹. Small imaginary wavenumbers, which waters' nearly free turns often give, count as real. The terms include the spin's multiplicity and the symmetry number, which for a complex and its clusters is that of its donors on the nearest ideal polyhedron, halved if it's chiral and its ligand isn't. A linear complex has the whole molecule's, if that is larger. Other forms, conformers and orbital degeneracy aren't counted. Solutes are at 1 mol/L, and water is the pure liquid.", "energies": "Final energies are single points by PySCF, in the def2-TZVPD basis with density fitting, in SMD's continuum of water at 25 °C, with SMD18's radii for Br and I and at least 2 Å for each metal. Elements past Kr have def2's scalar-relativistic core potentials, and there is no other relativity, no spin–orbit coupling and no counterpoise correction. The second continuum is C-PCM, with 1.2 times the van der Waals radii (1.32 Å for H, and at least 2.4 Å for metals) and no surface tensions. The values in a vacuum are on the same structures. There most ions with two or more negative charges don't bind their last electrons, which only the basis holds in. CCSD(T) is a composite estimate of its basis limit in a vacuum, with ωB97M-V's solvation energy added: Hartree–Fock in quadruple zeta, MP2's correlation extrapolated from triple and quadruple zeta (both by PySCF), and Psi4's DLPNO-CCSD(T) less its local MP2 in triple zeta, with its normal cut-offs, but for a tight one on pairs and looser ones on triples. The bases are jun-cc-pV(n+d)Z for H, B to F and Al to Cl, cc-pwCVnZ for the d block, and aug-cc-pwCVnZ less its highest diffuse shell for the heavier p block, with core potentials from Cu on. The d block's outer cores and the heavier p block's d shells are correlated, and other cores are frozen. On 14 small reactions of ours, the local approximation was 0.014 eV (0.6% of their mean size) from canonical CCSD(T) on average, and at most 0.04 eV (3%), and bound every complex a little too weakly.", "water": "With outer waters, a water molecule's chemical potential is the step from (H₂O)₁₂ to (H₂O)₁₃, by the means of about 16 searches of each. Without them, it's that of one molecule in the continuum, at 55.34 mol/L.", "properties": "Charges, spins and Wiberg's bond orders are of ωB97M-V's orbitals in SMD, in intrinsic atomic orbitals that are built on the free atoms' Hartree–Fock orbitals. The frontier levels are that calculation's too, where the lowest empty one is often a diffuse state, and the dipole is about the centre of mass.", "tests": "Of 464 species that were searched again with twice the starts, 13 came out over 14 kJ/mol lower with outer waters, which is 2.5 powers of ten in a constant, and 13 as much higher. The largest fall was 25 kJ/mol. Of 925 searches of outer waters on ions that had several, 1 ended over 25 kJ/mol above their middle one, or the lower of two. Such a stray is left out, but wouldn't be noticed in a complex with a ligand, which nearly always has only one. In 189 reactions with no outer waters, ωB97M-V/def2-QZVPPD was 2.9 kJ/mol from the main method on average (4.2% of their free energies' mean size). In 189 reactions with no outer waters, ωB97M-V by Psi4 was 0.9 kJ/mol from the main method on average (1.3% of their free energies' mean size).", "runs": "The runs below include those on rival forms, whose warnings needn't apply to the forms that are used."}, "results": [{"model": "with 12 outer waters", "equation": "[In(H₂O)₆]³⁺ + C₂H₃N₄⁻ ⇌ [In(C₂H₄N₄)(OH)(H₂O)₄]²⁺ + H₂O", "known_error": "Against 553 binding constants that were measured, or follow from measured constants, ωB97M-V's values with 12 outer waters were 2.5 powers of ten off on average (50% of their mean size), with a mean error of +1.8. The other methods' average misses were: PBE0-D3(BJ) 3.3, r²SCAN-D4 2.9, CCSD(T) 2.5 (on 131). Between like-charged cases that differ only in the ion or the ligand, the 2741 changes were off by 67% of their measured mean size, and 92% of the 1754 of a power of ten or more had the right sign. Within one oxidation state, the 2708 changes were off by 67% of their measured mean size, and 92% of the 1736 of a power of ten or more had the right sign. The check of ωB97M-V, whose marks were 2 powers of ten, 50% and 85%, was missed. For the 270 with a ligand that we class, like this one, as binding by one donor, the mean error was +0.3, with a standard deviation of 1.9. For the 51 with this case's charges, the mean error was +0.3, with a standard deviation of 2.1. For the 17 with this ion, the mean error was +0.4, with a standard deviation of 2.4. Too few have this ligand to give an error for those.", "scatter": "Independent searches of one solute's outer waters scatter by about 6 kJ/mol, which here is a standard deviation of about 1.4 in the value.", "log₁₀ K of binding": {"ωB97M-V": 12.0, "PBE0-D3(BJ)": 11.8, "r²SCAN-D4": 11.7, "CCSD(T)": 11.4}, "agreement": "The 4 methods agree in sign, and span 0.6, or 5% of ωB97M-V's value. They share the structures and the model of the water, whose errors aren't in that spread."}, {"model": "with no outer waters", "equation": "[In(H₂O)₆]³⁺ + C₂H₃N₄⁻ ⇌ [In(C₂H₄N₄)(OH)(H₂O)₄]²⁺ + H₂O", "known_error": "Against 553 binding constants that were measured, or follow from measured constants, ωB97M-V's values with no outer waters were 9.3 powers of ten off on average (185% of their mean size), with a mean error of +9.3. The other methods' average misses were: PBE0-D3(BJ) 10.0, r²SCAN-D4 10.1, LC-ωPBE-D3(BJ) 10.4, CCSD(T) 9.1 (on 188). Between like-charged cases that differ only in the ion or the ligand, the 2741 changes were off by 121% of their measured mean size, and 93% of the 1754 of a power of ten or more had the right sign. Within one oxidation state, the 2708 changes were off by 120% of their measured mean size, and 93% of the 1736 of a power of ten or more had the right sign. The check of ωB97M-V, whose marks were 2 powers of ten, 50% and 85%, was missed. For the 270 with a ligand that we class, like this one, as binding by one donor, the mean error was +6.9, with a standard deviation of 5.1. For the 51 with this case's charges, the mean error was +10.5, with a standard deviation of 5.4. For the 17 with this ion, the mean error was +11.2, with a standard deviation of 5.1. Too few have this ligand to give an error for those.", "log₁₀ K of binding": {"ωB97M-V": 21.7, "PBE0-D3(BJ)": 23.5, "r²SCAN-D4": 23.1, "LC-ωPBE-D3(BJ)": 23.8, "CCSD(T)": 21.1}, "agreement": "The 5 methods agree in sign, and span 2.7, or 12% of ωB97M-V's value. They share the structures and the model of the water, whose errors aren't in that spread.", "in_another_continuum": {"ωB97M-V in C-PCM": 32.6}}], "free_energy's_parts_kJ_per_mol": {"ωB97M-V energy in a vacuum": -1506.0, "ωB97M-V SMD solvation": 1370.3, "B3LYP-D4 nuclear motion, with spin and symmetry": 12.0, "total with no outer waters": -123.7, "ωB97M-V change to the model with outer waters": 55.3, "total with 12 outer waters": -68.4}, "species": [{"species": "[In(H₂O)₆]³⁺", "spin": "singlet", "coordination_number": 6, "shape": "octahedral", "bonds_to_the_centre": [{"donor": "H₂O", "B3LYP-D4_lengths_Å": [2.191, 2.192, 2.193, 2.193, 2.197, 2.199], "ωB97M-V_bond_orders": [0.33, 0.33, 0.33, 0.33, 0.33, 0.33]}], "ωB97M-V_charges_e": {"In": 1.79, "H₂O, on average": 0.2}, "most_positive_proton": {"on": "O", "ωB97M-V_charge_e": 0.451, "B3LYP-D4_bond_length_Å": 0.974}, "ωB97M-V_levels_eV": {"highest filled": -13.05, "lowest empty": -0.287}, "ωB97M-V_dipole_D": 6.04, "ωB97M-V_SMD_solvation_energy_kJ_per_mol": -1974.4, "CCSD_T1_diagnostic": 0.0109, "B3LYP-D4_zero_point_energy_kJ_per_mol": 389.9, "symmetry_number": 24, "searched": {"relaxations by the learned potential": 264, "constitutions ranked by DFT": 9, "forms that DFT began to relax": 6}, "other_forms": [{"form": "[In(H₂O)₇]³⁺", "spin": "singlet", "shape": "capped trigonal prismatic", "donors": {"H₂O": 7}, "free_energy_above_it_with_no_outer_waters_kJ_per_mol": {"ωB97M-V": 15.3, "PBE0-D3(BJ)": 21.7, "r²SCAN-D4": 11.4, "LC-ωPBE-D3(BJ)": 23.9}}, {"form": "[In(H₂O)₈]³⁺", "spin": "singlet", "shape": "square antiprismatic", "donors": {"H₂O": 8}, "free_energy_above_it_with_no_outer_waters_kJ_per_mol": {"ωB97M-V": 23.5, "PBE0-D3(BJ)": 35.5, "r²SCAN-D4": 18.6, "LC-ωPBE-D3(BJ)": 40.1}}], "forms_compared_with_outer_waters": {"about": "Each is from its own search, and as DFT left it. Their free energies are by ωB97M-V and the learned potential's vibrations, and are unsure by about 10 kJ/mol. ", "forms": [{"form": "[In(H₂O)₆]³⁺", "spin": "singlet", "shape": "octahedral", "donors": {"H₂O": 6}, "free_energy_kJ_per_mol": 0}, {"form": "[In(H₂O)₈]³⁺", "spin": "singlet", "shape": "dodecahedral", "donors": {"H₂O": 8}}]}, "its_clusters_with_outer_waters": [{"hydrogen_bonds_given_to_the_outer_waters": 12, "hydrogen_bonds_taken_from_them": 3, "ωB97M-V_charge_on_them_e": 0.91, "B3LYP-D4_bonds_to_the_centre_Å": {"H₂O": [2.196, 2.199, 2.2, 2.203, 2.204, 2.215]}, "ωB97M-V_chemical_potential_less_that_with_no_outer_waters_kJ_per_mol": -68.6}, {"hydrogen_bonds_given_to_the_outer_waters": 12, "hydrogen_bonds_taken_from_them": 2, "ωB97M-V_charge_on_them_e": 0.98, "B3LYP-D4_bonds_to_the_centre_Å": {"H₂O": [2.168, 2.185, 2.198, 2.198, 2.219, 2.233]}, "ωB97M-V_chemical_potential_less_that_with_no_outer_waters_kJ_per_mol": -74.7}]}, {"species": "C₂H₃N₄⁻", "spin": "singlet", "most_positive_proton": {"on": "N", "ωB97M-V_charge_e": 0.317, "B3LYP-D4_bond_length_Å": 1.018}, "ωB97M-V_most_negative_donor's_charge_e": -0.63, "ωB97M-V_levels_eV": {"highest filled": -7.702, "lowest empty": 1.416}, "ωB97M-V_dipole_D": 4.7, "ωB97M-V_SMD_solvation_energy_kJ_per_mol": -287.4, "CCSD_T1_diagnostic": 0.0137, "B3LYP-D4_zero_point_energy_kJ_per_mol": 166.2, "symmetry_number": 1, "searched": {"relaxations by the learned potential": 132, "constitutions ranked by DFT": 1, "forms that DFT began to relax": 2}, "its_clusters_with_outer_waters": [{"hydrogen_bonds_given_to_the_outer_waters": 1, "hydrogen_bonds_taken_from_them": 5, "ωB97M-V_charge_on_them_e": -0.44, "ωB97M-V_chemical_potential_less_that_with_no_outer_waters_kJ_per_mol": -9.5}, {"hydrogen_bonds_given_to_the_outer_waters": 2, "hydrogen_bonds_taken_from_them": 5, "ωB97M-V_charge_on_them_e": -0.41, "ωB97M-V_chemical_potential_less_that_with_no_outer_waters_kJ_per_mol": -6.8}, {"hydrogen_bonds_given_to_the_outer_waters": 2, "hydrogen_bonds_taken_from_them": 6, "ωB97M-V_charge_on_them_e": -0.43, "ωB97M-V_chemical_potential_less_that_with_no_outer_waters_kJ_per_mol": -11.6}]}, {"species": "[In(C₂H₄N₄)(OH)(H₂O)₄]²⁺", "spin": "singlet", "coordination_number": 6, "shape": "octahedral", "opposite_each_other": ["H₂O and H₂O", "H₂O and OH", "H₂O and ring N (like atom 1) of C₂H₄N₄"], "bonds_to_the_centre": [{"donor": "ring N (like atom 1) of C₂H₄N₄", "B3LYP-D4_lengths_Å": [2.196], "ωB97M-V_bond_orders": [0.41]}, {"donor": "OH", "B3LYP-D4_lengths_Å": [2.064], "ωB97M-V_bond_orders": [0.57]}, {"donor": "H₂O", "B3LYP-D4_lengths_Å": [2.254, 2.256, 2.263, 2.266], "ωB97M-V_bond_orders": [0.29, 0.28, 0.28, 0.28]}], "ωB97M-V_charges_e": {"In": 1.62, "C₂H₄N₄": 0.32, "H₂O, on average": 0.16, "OH": -0.59}, "the_ligands'_movable_protons_are_on": {"ring N (like atom 3)": 1}, "most_positive_proton": {"on": "O", "ωB97M-V_charge_e": 0.442, "B3LYP-D4_bond_length_Å": 0.973}, "ωB97M-V_levels_eV": {"highest filled": -9.188, "lowest empty": 0.067}, "ωB97M-V_dipole_D": 5.28, "ωB97M-V_SMD_solvation_energy_kJ_per_mol": -860.7, "CCSD_T1_diagnostic": 0.0134, "B3LYP-D4_zero_point_energy_kJ_per_mol": 494.6, "symmetry_number": 1, "searched": {"relaxations by the learned potential": 176, "constitutions ranked by DFT": 32, "forms that DFT began to relax": 9}, "other_forms": [{"form": "[In(C₂H₄N₄)(OH)(H₂O)₅]²⁺", "spin": "singlet", "shape": "pentagonal bipyramidal", "donors": {"ring N (like atom 1) of C₂H₄N₄": 1, "H₂O": 5, "OH": 1}, "the_ligands'_movable_protons_are_on": {"ring N (like atom 3)": 1}, "free_energy_above_it_with_no_outer_waters_kJ_per_mol": {"ωB97M-V": 26.7, "PBE0-D3(BJ)": 31.5, "r²SCAN-D4": 25.1, "LC-ωPBE-D3(BJ)": 34.1}}], "B3LYP-D4_harmonic_wavenumbers_cm⁻¹": "25i 22 46 52 68 74 85 94 101 109 127 132 140 150 158 191 194 221 280 306 311 325 346 362 455 459 462 476 509 573 584 599 606 619 641 663 752 755 763 835 871 984 1052 1096 1118 1155 1278 1391 1495 1552 1566 1574 1575 1581 1604 1686 3284 3361 3393 3586 3653 3724 3728 3730 3777 3798 3804 3805 3805", "B3LYP-D4_atoms_Å": "In 0.000 0.000 0.000; C -1.470 -3.977 -0.322; N -2.502 -3.517 0.455; C -2.237 -2.209 0.722; N -2.986 -1.377 1.450; N -1.080 -1.908 0.123; N -0.606 -3.029 -0.532; H -1.408 -4.997 -0.696; H -3.868 -1.687 1.844; H -2.666 -0.407 1.555; O 1.276 -1.240 -1.387; O 1.502 -0.587 1.592; O -1.301 0.939 1.298; O 1.456 1.653 -0.477; O -1.032 0.600 -1.922; H 1.712 2.191 0.293; H -1.474 1.466 -1.892; H 0.901 -2.154 -1.307; H 2.425 -0.642 1.292; H -1.311 1.900 1.173; H -3.313 -4.049 0.771; H 1.125 2.282 -1.142; H 1.509 0.000 2.368; H -0.462 0.620 -2.710; H 2.213 -1.301 -1.138", "forms_compared_with_outer_waters": {"about": "Each is from its own search, and as DFT left it. Their free energies are by ωB97M-V and the learned potential's vibrations, and are unsure by about 10 kJ/mol. ", "forms": [{"form": "[In(C₂H₄N₄)(OH)(H₂O)₄]²⁺", "spin": "singlet", "shape": "octahedral", "donors": {"ring N (like atom 1) of C₂H₄N₄": 1, "H₂O": 4, "OH": 1}, "the_ligands'_movable_protons_are_on": {"ring N (like atom 3)": 1}, "free_energy_kJ_per_mol": 0}, {"form": "[In(C₂H₄N₄)(OH)(H₂O)₅]²⁺", "spin": "singlet", "shape": "pentagonal bipyramidal", "donors": {"ring N (like atom 1) of C₂H₄N₄": 1, "H₂O": 5, "OH": 1}, "the_ligands'_movable_protons_are_on": {"ring N (like atom 3)": 1}, "free_energy_kJ_per_mol": 34}]}, "its_clusters_with_outer_waters": [{"hydrogen_bonds_given_to_the_outer_waters": 8, "hydrogen_bonds_taken_from_them": 2, "ωB97M-V_charge_on_them_e": 0.55, "B3LYP-D4_bonds_to_the_centre_Å": {"ring N (like atom 1) of C₂H₄N₄": [2.212], "OH": [2.109], "H₂O": [2.194, 2.209, 2.254, 2.263]}, "ωB97M-V_chemical_potential_less_that_with_no_outer_waters_kJ_per_mol": -34.7}], "the_first_cluster's_B3LYP-D4_atoms_Å": "In 0.000 0.000 0.000; C -1.054 -3.865 -1.484; N -2.206 -3.679 -0.767; C -2.110 -2.443 -0.212; N -3.036 -1.837 0.546; N -0.941 -1.914 -0.586; N -0.280 -2.821 -1.392; H -0.837 -4.771 -2.046; H -3.796 -2.384 0.939; H -2.761 -0.947 0.982; O 1.605 -0.824 -1.366; O 0.919 -0.915 1.788; O -1.623 0.602 1.204; O 1.286 1.766 0.196; O -0.827 1.100 -1.785; H 2.265 1.711 0.352; H -1.186 1.972 -1.455; H 1.263 -1.712 -1.625; H 1.657 -1.572 1.708; H -2.128 1.284 0.734; H -3.001 -4.345 -0.666; H 0.910 2.541 0.691; H 1.250 -0.231 2.432; H -0.083 1.310 -2.398; H 2.516 -0.961 -0.935; O -4.324 -5.479 -0.515; H -5.170 -5.137 -0.846; H -4.507 -5.741 0.401; O 3.892 2.539 -2.316; H 3.769 3.498 -2.391; H 3.055 2.145 -2.660; O 3.122 -2.460 2.001; H 3.100 -3.426 2.081; H 3.286 -2.102 2.912; O -0.033 3.733 1.438; H -0.328 3.240 2.250; H 0.358 4.566 1.739; O 3.384 -1.153 4.374; H 3.070 -1.613 5.168; H 2.742 -0.424 4.229; O -0.757 1.956 3.305; H -1.451 2.058 3.995; H -1.143 1.392 2.566; O 1.704 0.952 3.561; H 0.798 1.366 3.598; H 2.269 1.610 3.127; O 1.570 1.251 -3.162; H 1.588 1.015 -4.102; H 1.698 0.405 -2.671; O 3.950 1.624 0.226; H 4.516 2.142 0.817; H 4.032 2.030 -0.678; O -2.648 2.296 5.307; H -3.064 1.464 5.582; H -3.390 2.860 5.038; O -1.809 3.312 -0.648; H -1.949 4.109 -1.180; H -1.197 3.579 0.077; O 3.938 -1.084 -0.245; H 4.075 -0.148 0.030; H 3.758 -1.583 0.584"}], "run_times": ["a search by a learned potential (OrbMol-v2, with a cheap continuum), with single points by B3LYP-D4 in C-PCM water in PySCF, 3 runs (3 to 25 atoms): 18 to 179 s each on 8 vCPUs (AMD EPYC).", "relaxation of the likeliest forms by B3LYP-D4 in C-PCM water, in PySCF, 3 runs (19 to 28 atoms): 99 to 1,051 s each on 8 vCPUs (AMD EPYC, Intel Xeon).", "a search by a learned potential (OrbMol-v2, with a cheap continuum), with single points and forces by B3LYP-D4 in C-PCM water in PySCF, 2 runs (25 to 28 atoms): 411 to 1,380 s each on 8 vCPUs (AMD EPYC).", "relaxation of the likeliest forms by B3LYP-D4 in C-PCM water, in PySCF, 2 runs (3 to 9 atoms): 17 to 46 s each on 4 vCPUs (AMD EPYC).", "vibrations by B3LYP-D4 in C-PCM water, in PySCF, 2 runs (3 to 9 atoms): 5 to 106 s each on 4 vCPUs (AMD EPYC).", "def2-TZVPD single points in PySCF, in four functionals in SMD water, and in ωB97M-V also in C-PCM and a vacuum, 9 runs (3 to 25 atoms): 11 to 1,034 s each on 4 vCPUs (AMD EPYC, Intel Xeon).", "vibrations by B3LYP-D4 in C-PCM water, in PySCF, 5 runs (19 to 28 atoms): 238 to 1,841 s each on 16 vCPUs (AMD EPYC, Intel Xeon).", "a search of outer waters by a learned potential (OrbMol-v2, with a cheap continuum), 9 runs (45 to 64 atoms): 541 to 1,479 s each on 32 vCPUs (AMD EPYC, Intel Xeon).", "relaxation with outer waters by B3LYP-D4 in C-PCM water, in PySCF, 8 runs (45 to 61 atoms): 296 to 1,304 s each on 16 vCPUs (AMD EPYC, Intel Xeon).", "def2-TZVPD single points in PySCF, in three functionals in SMD water, 5 runs (45 to 55 atoms): 493 to 1,727 s each on 16 vCPUs (AMD EPYC).", "def2-TZVPD single points in PySCF, in three functionals in SMD water, 4 runs (61 to 64 atoms): 846 to 1,618 s each on 32 vCPUs (AMD EPYC, Intel Xeon).", "vibrations with outer waters by B3LYP-D4 in C-PCM water, in PySCF, 10 runs (45 to 61 atoms): 1,395 to 2,635 s each on 32 vCPUs (AMD EPYC, Intel Xeon).", "def2-TZVPD single points in PySCF, in four functionals in SMD water, and in ωB97M-V also in C-PCM and a vacuum (28 atoms): 807 s on 8 vCPUs (Intel Xeon).", "a search for forms with more bound waters by a learned potential (OrbMol-v2, with a cheap continuum), with single points by B3LYP-D4 in C-PCM water in PySCF (28 atoms): 135 s on 8 vCPUs (Intel Xeon).", "relaxation with outer waters by B3LYP-D4 in C-PCM water, in PySCF (64 atoms): 1,101 s on 32 vCPUs (AMD EPYC)."]}